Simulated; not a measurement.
{"formula": "Er2Ti2O7", "space_group": "Fd-3m", "property": "electronic permittivity and Born charges", "method": {"name": "HSE06 perturbation theory, with the ions held, on the structure from r²SCAN", "program": "our DFT code", "known_error": "In our tests of HSE06 on 19 crystals without moments, the electronic permittivity was typically 2% from the measured one, and at worst 35% too low, but no tested crystal had 4f in the core."}, "notes": ["The indices and the reflectance, at normal incidence, hold well below the gap and above the vibrations, and the polarisability is by Clausius and Mossotti's relation.", "Tensors have x along a and y in the plane of a and b, and a Born tensor is that of the atom at its site's listed position, with a row for each direction of the field. An element's sites are numbered in the structure's order.", "The structure's stability wasn't tested in HSE06.", "The remaining notes are on the crystal's structure and ground state.", "Er is calculated as trivalent, with its 4f electrons held in the core, so their moment and levels are left out. Its PAW file is pslibrary's, regenerated with an added f projector that was set by agreement with VASP.", "The gap in r²SCAN is usually too narrow, but the 4f levels that are left out, above all Pr's and Tb's, can really lie inside a wide gap, and make the real one narrower still."], "caution": "The crystal's structure or ground state is in some doubt; see the notes after the results.", "values": {"electronic_permittivity": 4.87, "refractive_index": 2.21, "principal_refractive_indices": [2.207, 2.207, 2.207], "birefringence": 0.0, "reflectance_below_the_gap": 0.142, "electronic_polarisability_Å3_per_formula_unit": 17.0, "electronic_permittivity_tensor": [[4.87, 0, 0], [0, 4.87, 0], [0, 0, 4.87]], "born_charges_e": [{"site": "Er", "mean": 3.92}, {"site": "Ti", "mean": 6.22, "tensor": [[6.22, -0.15, -0.15], [-0.15, 6.22, -0.15], [-0.15, -0.15, 6.22]]}, {"site": "O1", "mean": -2.63}, {"site": "O2", "mean": -2.94, "tensor": [[-2.39, 0, 0], [0, -3.22, -1.39], [0, -1.39, -3.22]]}]}, "structure": {"origin_choice": 2, "cell": {"a": 10.027}, "sites": [["Er", "16c", 0, 0, 0], ["Ti", "16d", 0.5, 0.5, 0.5], ["O", "8a", 0.125, 0.125, 0.125], ["O", "48f", 0.4185, 0.125, 0.125]], "relaxed_in": "r²SCAN", "starting_structure": "a calculated one from the Materials Project"}, "ground_state": {"method": "r²SCAN", "program": "our DFT code", "energy_above_hull_meV_per_atom": 0, "magnetic_order_without_4f_moments": "none"}, "notes_on_the_results": {"notes": ["The remaining notes are on the crystal's structure and ground state.", "Learned potentials relaxed some other structures of this formula and put them higher, and DFT didn't calculate them, so one may still be lower."]}, "run_times": {"this_property": ["Our DFT code, HSE06 single point (22 atoms, 2×2×2 k-mesh): 21 s on 16 vCPUs (AMD EPYC).", "Our DFT code, HSE06 DFPT permittivity and Born charges with their ground state (22 atoms, 2×2×2 k-mesh, 4×4×4 k-mesh for the field's response in a reduced basis, 2×2×2 k-mesh for the exact exchange in that response): 8.6 min on 16 vCPUs (AMD EPYC).", "Together these used 2.4 vCPU-hours."]}}